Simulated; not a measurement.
{"formula": "Ba2AlSnS5", "space_group": "Cmc2_1", "property": "orbital make-up of the electronic states", "method": {"name": "r²SCAN+rVV10, with Löwdin's projections of the states", "program": "our DFT code", "known_error": "In our tests on 61 crystals, our DFT code and VASP agreed within 0.05 eV on a centre and 1 point on a share nine times in ten, but another choice of orbitals often changes a share by 10 to 60% of itself, and typically moves a centre by 0.1 eV, or by 0.3 for an early metal's d and 0.7 for a metal's p."}, "notes": ["Our DFT code projects the states on free atoms' orbitals, made orthogonal by Löwdin's method, and our own script averages over energy, so counts and shares are approximate.", "A shell's centre is the mean energy of the middle 80% of its filled states, over all its element's atoms, and its marks are the means around their 10% and 90% points. Its count includes its share of the bonds, so a formally empty shell has one too.", "Energies are from the Fermi level, and states are counted down to −17 eV. A shell may have gaps between its marks, so its centre is a mean and needn't be a level. Weight in a distant band can pull a mark far out, and the centre too.", "Densities of states are of both spins, and are converged to about 5%, except beside narrow peaks and in dips. Those at the Fermi level are averaged over about 0.1 eV, so beside a steep edge they take in its tail.", "The rest of the states lies in shells that aren't named, such as most elements' outer s, or in no orbital, as between the atoms. Most metals' empty p shells aren't projected on, so their neighbours' counts and shares take in part of that weight.", "The empty d shell of Ba is projected on for the shares, and not for the counts.", "The d shell of Ba is wide enough to take in part of the neighbours' states, so its weight at the Fermi level can be too high.", "These states are calculated without spin–orbit coupling, which would split Ba 5p and Sn 5p."], "caution": "The crystal's structure or ground state is in some doubt; see the notes after the results.", "structure": {"cell": {"a": 4.007, "b": 17.996, "c": 12.853}, "sites": [["Ba", "4a", 0, 0.1134, 0], ["Ba", "4a", 0, 0.1308, 0.363], ["Al", "4a", 0, 0.4434, 0.2538], ["Sn", "4a", 0, 0.2097, 0.6547], ["S", "4a", 0, 0.0376, 0.6622], ["S", "4a", 0, 0.289, 0.0177], ["S", "4a", 0, 0.3208, 0.3032], ["S", "4a", 0, 0.3478, 0.6791], ["S", "4a", 0, 0.4971, 0.9045]], "relaxed_in": "r²SCAN+rVV10", "starting_structure": "a calculated one from the Alexandria database"}, "values": {"filled_shells": {"Ba 5p": {"electrons_per_atom": 6.0, "centre_eV": -12.95, "lower_mark_eV": -14.0, "upper_mark_eV": -11.9}, "Al 3p": {"electrons_per_atom": 1.6, "centre_eV": null, "lower_mark_eV": null, "upper_mark_eV": -3.2}, "Sn 5s": {"electrons_per_atom": 1.5, "centre_eV": -6.53, "lower_mark_eV": -12.0, "upper_mark_eV": -0.2}, "Sn 5p": {"electrons_per_atom": 1.8, "centre_eV": null, "lower_mark_eV": null, "upper_mark_eV": -2.9}, "S 3p": {"electrons_per_atom": 5.0, "centre_eV": -2.98, "lower_mark_eV": -5.4, "upper_mark_eV": -1.9}}, "states_at_the_fermi_level_per_eV_per_atom": 0.14, "mean_states_per_eV_per_atom_in_ranges_from_the_fermi_level": {"−1.5 to 0 eV": 0.074, "−0.3 to 0 eV": 0.29, "0 to 0.3 eV": 0.19, "0 to 1.5 eV": 0.075}, "shares_at_the_fermi_level_percent": {"S 3p": 51, "Sn 5s": 31, "Ba 5d": 7, "Sn 5p": 4, "Al 3p": 1, "the rest": 5}, "states_at_the_fermi_level_per_eV_per_atom_of_its_element": {"Ba 5d": 0.046, "Al 3p": 0.013, "Sn 5s": 0.39, "Sn 5p": 0.052, "S 3p": 0.13}}, "ground_state": {"method": "r²SCAN+rVV10", "program": "our DFT code", "energy_above_hull_meV_per_atom": 75, "magnetic_order": "antiferromagnetic", "kind_of_order_is_decided_in_this_method": false}, "notes_on_the_results": {"notes": ["Part of Al 3p lies far down, among the s bands, which pull its lower mark down to −13.7 eV, and can pull its centre too, which comes out at −7.54 eV, so neither is given as a value.", "Part of Sn 5p lies far down, among the s bands, which pull its lower mark down to −13.6 eV, and can pull its centre too, which comes out at −5.75 eV, so neither is given as a value.", "Within 1.5 eV of the Fermi level the density of states, per eV and atom and averaged over about 0.1 eV, is highest (0.31) at −0.20 eV. It stays above half of that from −0.38 to −0.03 eV. Unaveraged, it is under 0.002, as in a gap or a very light band, from about +0.60 to +1.60 eV.", "The remaining notes are on the crystal's structure and ground state.", "The magnetic order is undecided, since the lowest states are too close to rank with confidence. Only some starts reach its moments, and DFT often gives such a metal moments that the real one lacks, so this one's may not be real.", "The ground state's bands, in r²SCAN+rVV10, touch or overlap only slightly, and that functional can close a real gap."]}, "run_times": {"this_property": ["Our DFT code, r²SCAN+rVV10 single point with density of states, 2 runs (36 atoms, 81 k-points, 320-point k-mesh for the density of states, spin-polarised): 7.4 to 9.2 min each on 16 vCPUs (AMD EPYC).", "Of these, the runs added for the analysis of the shells (methods run: r²SCAN+rVV10) used 2.0 vCPU-hours.", "Of these, the runs added for the analysis of the Fermi level (methods run: r²SCAN+rVV10) used 2.4 vCPU-hours.", "A calculation may also rest on runs that weren't added for it."]}}